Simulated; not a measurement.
{"formula": "TlSe", "space_group": "I4/mcm", "property": "sound speeds, the Debye temperature, and rough estimates of the thermal conductivity", "method": {"name": "Christoffel's equation for sound, starting from the crystal as relaxed in BEEF-vdW", "program": "VASP 6.6.1", "run_in": "BEEF-vdW", "by_quantity": ["Debye temperature, longitudinal speed of sound, transverse speed of sound: BEEF-vdW, from the elastic constants"], "in_general": "The elastic constants, from strained cells in the ground state's own method, give the speeds and the Debye temperature. Cahill's model gives the conductivity of a glass, and Slack's formula a rough one for the crystal, with no scattering calculated and the anharmonicity guessed from Poisson's ratio. In our test on 51 measured crystals, with r²SCAN's elastic constants, Slack's was typically off by a factor of 2.6, either way. The ground state's own program gives the stresses. Our own scripts fit the elastic constants to them, and apply the published formulas."}, "structure": {"cell": {"a": 8.336, "c": 7.242}, "sites": [["Tl", "4a", 0, 0, 0.25], ["Tl", "4b", 0, 0.5, 0.25], ["Se", "8h", 0.1768, 0.6768, 0]], "relaxed_in": "BEEF-vdW", "starting_structure": "a measured one from the Crystallography Open Database"}, "values": {"longitudinal_sound_speed_of_a_polycrystal_in_km/s": 2.11, "shear_sound_speed_of_a_polycrystal_in_km/s": 1.14, "Debye_mean_of_the_sound_speeds_in_km/s": 1.25, "highest_sound_speed_in_any_direction_in_km/s": 2.72, "lowest_sound_speed_in_any_direction_in_km/s": 1.01, "acoustic_impedance_of_a_polycrystal_in_MRayl": 15.8, "Debye_temperature_from_the_elastic_constants_in_K": 118, "least_lattice_thermal_conductivity_at_300_K_by_Cahill's_model_in_W/(m_K)": 0.24, "lattice_thermal_conductivity_at_300_K_by_Slack's_formula_in_W/(m_K)": 0.7}, "notes_on_the_results": {"notes": ["Sound, from the elastic constants by VASP's BEEF-vdW: in a polycrystal 2.11 km/s lengthwise and 1.14 in shear, from a bulk modulus of 20.1 GPa, a shear modulus of 9.8 GPa and a density of 7.48 g/cm³. Its acoustic impedance is 15.8 MRayl.", "The three waves' speeds in km/s are 2.05, 1.07 and 1.01 along a; 2.72, 1.01 and 1.01 along c. Over all directions they range from 1.01 to 2.72.", "Debye temperature: 118 K, from a mean speed of 1.25 km/s, which is over the single crystal's directions and weights the slowest waves most.", "Cahill's model gives 0.24 W/(m K) at 300 K for the conductivity that its lattice would have as a glass, which is roughly the least that it could have.", "Slack's formula gives 0.65 W/(m K) at 300 K, for 8 atoms in the primitive cell and a Grüneisen parameter of 1.72, which is only guessed from Poisson's ratio, 0.29. No scattering of phonons was calculated."]}, "run_times": {"this_calculation": ["The learned potential PET-OMat, finite-difference Hessian to precondition DFT's relaxation, 4 runs (8 atoms): 10 to 11 s each on 4 vCPUs (AMD EPYC), summing to 42 s.", "VASP, BEEF-vdW relaxation in a fixed cell for the elastic constants, 4 runs (8 atoms, 10×10×10 k-mesh): from 10 min (3 steps) to 19 min (4 steps) on 16 vCPUs, summing to 60 min.", "Together these used 16 vCPU-hours."]}}